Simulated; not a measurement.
{"formula": "LiPu2F8", "space_group": "C2/m", "property": "relaxed structure and formation energy", "method": {"name": "r²SCAN", "program": "dft", "known_error": "On compounds of Pa to Cm in our tests, with or without rVV10, it missed over 50 measured formation enthalpies by 0.07 to 0.08 eV per atom and 147 volumes by 2.2% on average."}, "notes": ["A learned potential took the relaxation's first steps, and DFT finished it. No distortion of lower symmetry was looked for, except any that an order of spins or orbitals brings, so the crystal may be unstable against one.", "The values with spin–orbit coupling rest on a further run, with no atom moved and the spins started along c. All the others leave it out. With Pa to Cm we haven't tested the coupling's effect on the formation energy against measurement, and it can differ much between functionals and between programs.", "The hull is built from a list of measured and predicted phases of these elements, in the same method. Most of those were relaxed by a learned potential and then loosely by DFT, which in a few left the potential's cell as it was.", "In our tests the cohesive energies of Th to Cm missed by up to 1 eV per atom.", "The density takes Pu's mass number as 244.", "The states at the Fermi level are averaged over about 0.1 eV.", "A label such as F1 counts that element's sites, in the structure's order.", "The formation energy is relative to bcc Li, distorted δ-Pu (not its usual form, antiferromagnetic in r²SCAN, unlike the real metal) and F₂ molecules.", "Our list of phases has no other structure of this formula, so none was compared.", "A partly filled 5f shell has several states in r²SCAN, and a calculation can end in one that is up to 0.1 eV per atom above the lowest, with another gap and another ranking of the magnetic orders.", "The moments on plutonium are the spins alone, without the orbital moment, which opposes the spin and is usually as large or larger. The real moments on plutonium, and their order, may be quite different, or they may vanish.", "Plutonium has no stable isotope, so this crystal is radioactive.", "r²SCAN can give a metal moments that are too large, or that the real one lacks, and can choose the wrong order."], "caution": "Some of these results are doubtful; see the notes after them.", "values": {"formation_energy_eV_per_atom": -3.862, "energy_above_hull_meV_per_atom": 12, "cohesive_energy_eV_per_atom": 5.23, "band_gap_eV": 0.0, "states_at_fermi_level_per_eV_per_atom": 0.75, "unenhanced_sommerfeld_coefficient_mJ_per_K2_per_mol_of_atoms": 1.77, "density_g_per_cm3": 7.38, "volume_Å3_per_atom": 13.24, "magnetic_order": "antiferromagnetic", "kind_of_order_is_decided_in_this_method": false, "net_moment_μB_per_formula_unit": 0.0, "formation_energy_with_spin_orbit_eV_per_atom": -3.856, "band_gap_with_spin_orbit_eV": 0.0, "states_at_fermi_level_with_spin_orbit_per_eV_per_atom": 1.07, "dimensions_of_bonding": 3, "is_polar": false, "nearest_neighbours_Å": {"Li–F": 2.09, "Pu–F": 2.32}, "neighbours": {"Li": "6 F (4 at 2.09 and 2 at 2.11 Å) [LiF₆ octahedron, angles 74 to 106°]", "Pu": "9 F at 2.32 to 2.44 Å", "F1": "1 Li at 2.11 Å and 2 Pu at 2.33 and 2.38 Å", "F2": "3 Pu (1 at 2.37, 1 at 2.39 and 1 at 2.44 Å)", "F3": "1 Li at 2.09 Å and 2 Pu at 2.32 and 2.34 Å"}, "shortest_distances_of_other_pairs_Å": {"Li–Pu": 3.23, "Pu–Pu": 3.85}, "lowest_mixture_of_other_formulas": [{"formula": "Li2PuF6", "space_group": "P-31m", "share_of_atoms": 0.409, "formation_energy_eV_per_atom": -3.577, "structure_is_from": "OQMD"}, {"formula": "PuF3", "space_group": "P6_3cm", "share_of_atoms": 0.364, "formation_energy_eV_per_atom": -4.194, "structure_is_by_analogy": true}, {"formula": "PuF4", "space_group": "C2/c", "share_of_atoms": 0.227, "formation_energy_eV_per_atom": -3.897, "structure_is_from": "the Materials Project"}], "energy_above_that_mixture_meV_per_atom": 12}, "structure": {"cell": {"a": 10.488, "b": 7.305, "c": 4.1, "beta": 112.03}, "sites": [["Li", "2a", 0, 0, 0], ["Pu", "4i", 0.3124, 0, 0.5664], ["F", "4i", 0.1924, 0, 0.9441], ["F", "4i", 0.437, 0, 0.1891], ["F", "8j", 0.1211, 0.1947, 0.3562]], "relaxed_in": "r²SCAN", "before_relaxation": {"source": "a calculated one from the Alexandria database", "space_group": "C2/m", "cell": {"a": 10.686, "b": 7.313, "c": 4.13, "beta": 111.54}, "sites": [["Li", "2a", 0, 0, 0], ["Pu", "4i", 0.3163, 0, 0.5724], ["F", "4i", 0.1965, 0, 0.9482], ["F", "4i", 0.4377, 0, 0.1908], ["F", "8j", 0.1242, 0.1983, 0.3594]]}}, "notes_on_the_results": {"notes": ["Through its 6 F, Li shares faces with 2 Pu, and corners with 6 Pu. Through its 9 F, Pu shares a face with 1 Li, edges with 6 Pu, and corners with 3 Li.", "The magnetic order is undecided, since the lowest states are too close to rank with confidence.", "Its Fermi level lies less than 0.1 eV above a gap of about 1.0 eV, with 2 electrons between them for every 22 atoms. r²SCAN puts the filled 5f levels of plutonium too high and the empty ones too low, which can close a gap. Such salts are usually insulators, so the real crystal may well have a gap.", "Spin–orbit coupling's change in the states at the Fermi level is so large that it may come from a sharp peak in the density of states, and is then unreliable."]}, "run_times": {"relaxation_and_ground_state": ["The learned potential PET-OMat, first guess at the structure, which DFT may not use (11 atoms): 7 s on 4 vCPUs (AMD EPYC).", "r²SCAN single point, 6 runs (11 atoms, spin-polarised): from 39 s (135 k-points, light settings) to 63 s (144 k-points, light settings) on 4 vCPUs (Intel Xeon), summing to 4.7 min.", "r²SCAN single point, 13 runs (spin-polarised): from 10 s (22 atoms, 72 k-points, light settings) to 82 s (22 atoms, 330 k-points) on 16 vCPUs, summing to 7.2 min.", "r²SCAN relaxation, 2 runs (spin-polarised, 7 steps): 94 s (11 atoms, 288 k-points) and 2.1 min (22 atoms, 144 k-points) on 16 vCPUs (Intel Xeon).", "r²SCAN single point with band energies (22 atoms, 330 k-points, bands at 245 k-points, spin-polarised): 2.1 min on 16 vCPUs (Intel Xeon).", "r²SCAN single point with density of states (22 atoms, 64 k-points, 512-point k-mesh for the density of states, spin-polarised): 43 s on 16 vCPUs (Intel Xeon).", "r²SCAN+SOC single point with density of states (22 atoms, 64 k-points, 512-point k-mesh for the density of states): 14 min on 16 vCPUs (Intel Xeon).", "Together these used 7.8 vCPU-hours."]}}